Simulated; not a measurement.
{"formula": "CuSbSe2", "space_group": "Pnma", "property": "surface energy and band edges", "of": {"face": "(0 0 1)", "termination": "Sb, with Se at 0.56 Å beneath it as cut"}, "method": {"name": "r²SCAN+rVV10 on a slab, with HSE06 for the band edges that are marked so", "program": "dft", "known_error": "In our tests on ten faces, ionisation energies were on average 0.4 eV off in HSE06 and 0.8 in r²SCAN, and up to 1.1 and 1.7 too low (MgO), and seven faces' affinities 0.3 and 0.4 eV off on average, and up to 0.9 and 1.2; the surface energy is untested."}, "notes": ["The band edges are the crystal's own, and leave out the face's states in the gap.", "Layers, chains or molecules can stay where the learned potential left them, with forces under the limit, so the outer atoms' moves are unsure.", "The cut breaks only long contacts, 15.9 Sb–Se (3.21 Å) per nm², for the two new faces together.", "The slab is bare and stoichiometric. A learned potential (PET-OMat) chose its cut and starting positions, from which r²SCAN+rVV10 relaxed it, with its middle held. A reconstruction may have been missed.", "The values leave out spin–orbit coupling.", "The remaining notes are on the crystal's structure and ground state.", "r²SCAN+rVV10 puts Cu's and Ag's filled d levels too high, so such a compound's gap is typically 0.6 to 1.1 eV too narrow, and can close."], "values": {"surface_energy_J_per_m2": 0.38, "ionisation_energy_eV": 4.56, "electron_affinity_eV": 3.86, "ionisation_energy_hse06_eV": 4.88, "electron_affinity_hse06_eV": 3.67, "gap_at_face_eV": 0.61, "filled_surface_states_above_valence_top_eV": 0.1, "tensile_surface_stress_averaged_over_directions_N_per_m": 0.1, "outer_atoms_move_out_from_slab_middle_A": {"Sb": -0.14}}, "measured": ["Measured on CuSbSe2 (Pnma): electron affinity 3.84 eV (hydrazine solution-processed film, from valence band edge plus gap).", "Measured on CuSbSe2 (Pnma): ionisation energy 4.88 eV (hydrazine solution-processed film)."], "structure": {"cell": {"a": 6.347, "b": 3.969, "c": 14.923}, "sites": [["Cu", "4c", 0.2462, 0.25, 0.1716], ["Sb", "4c", 0.2749, 0.25, 0.9404], ["Se", "4c", 0.1213, 0.25, 0.3236], ["Se", "4c", 0.3756, 0.25, 0.5972]], "relaxed_in": "r²SCAN+rVV10", "starting_structure": "a calculated one from the Materials Project", "slab": {"atoms": 32, "thickness_A": 29.8, "surface_cell": {"a": 3.97, "b": 6.35, "gamma": 90.0}}}, "ground_state": {"method": "r²SCAN+rVV10", "program": "dft", "energy_above_hull_meV_per_atom": 0, "magnetic_order": "none"}, "notes_on_the_results": {"notes": ["Another cut of this face gives 0.31 J/m²."]}, "run_times": {"this_property": ["The learned potential PET-OMat, first guess at the structure, which DFT may not use (16 atoms): 12 s on 4 vCPUs (AMD EPYC).", "The learned potential PET-OMat, screening and relaxations of candidate slabs, 3 runs (at most 128 atoms): from 1.7 min (1 face) to 4.5 min (14 faces) on 16 vCPUs, summing to 8.1 min.", "r²SCAN+rVV10 relaxation in a fixed cell, 2 runs (16 atoms, 24 k-points, cell with vacuum): 39 s (5 steps) and 56 s (7 steps) on 4 vCPUs (Intel Xeon 6975P-C).", "r²SCAN+rVV10 relaxation in a fixed cell, 6 runs (cell with vacuum): from 24 s (32 atoms, 24 k-points, 4 steps) to 4.4 min (80 atoms, 12 k-points, 6 steps) on 16 vCPUs, summing to 9.8 min.", "r²SCAN+rVV10 single point, 6 runs (16 atoms): from 20 s (15 k-points, cell with vacuum) to 46 s (40 k-points, cell with vacuum) on 4 vCPUs (Intel Xeon), summing to 3.1 min.", "r²SCAN+rVV10 single point, 9 runs: from 11 s (32 atoms, 10 k-points, cell with vacuum) to 2.1 min (80 atoms, 16 k-points, cell with vacuum) on 16 vCPUs, summing to 6.7 min.", "r²SCAN+rVV10 single point with band energies, 4 runs (cell with vacuum): from 61 s (32 atoms, 40 k-points, bands at 26 k-points) to 6.2 min (80 atoms, 16 k-points, bands at 15 k-points) on 16 vCPUs (Intel Xeon), summing to 11 min.", "r²SCAN+rVV10 single point with band energies (16 atoms, 64 k-points, bands at 1 k-point): 29 s on 4 vCPUs (Intel Xeon).", "HSE06 single point with band energies (16 atoms, 64 k-points, bands at 3 k-points): 58 s on 32 vCPUs (AMD EPYC).", "HSE06 single point, 4 runs (cell with vacuum): from 39 s (16 atoms, 15 k-points) to 2.8 min (48 atoms, 5 k-points) on 16 vCPUs, summing to 7.0 min.", "Together these used 12 vCPU-hours.", "These runs were for 4 cuts of its faces together."]}}